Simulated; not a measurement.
{"series": "A metal's adatom takes a ligand from the terrace and desorbs (the element that it takes: O; the atoms of that element that it already has: 1; its other ligands, which are O atoms: 0; the atoms of that element on the cell's terrace: 1)", "what_changes": "the metal and its face", "about": "These values are gathered from the members' own records, and the series may have further members that aren't given here. A pair of members is compared in the methods that have both. The methods disagree on it if two put it in opposite orders, each by more than any stated margin, and it's otherwise too close to tell if one is within that margin. Signs are counted likewise. A percentage is null where the mean size is within the margin. Agreement between methods doesn't show that they're right.", "quantities": [{"quantity": "the barrier to the ligand's uptake, from the lowest earlier minimum, in eV", "methods_and_checks": [{"for": ["Ir on Ir(111)", "Mo on Mo(110)", "Pt on Pt(111)", "Re on Re(0001)", "Ru on Ru(0001)", "W on W(110)"], "about": "Plane-wave PAW DFT on slabs in the DFT code, with no zero-point terms. A learned potential proposed the structures, r²SCAN+rVV10 converged them, and any other method is a single point on those. This sort of step hasn't been checked against measurements. In a related check of 14 measured bonds of H, O, Cl and I atoms to metals, r²SCAN+rVV10 overbound by a mean 12% (28% in the four with a halogen), where RPBE erred by 5%. RPBE has no dispersion term, so can put a state that dispersion binds, as it does a large adsorbed molecule, far too high. The methods' agreement is therefore also counted without it. Each member's path starts from just one arrangement. So a difference of several tenths of an eV, or as much as a barrier itself, may only reflect the side from which the ligand comes, or a missed path."}, {"for": ["Ru on Ru(10-10)"], "about": "Plane-wave PAW DFT on slabs in the DFT code, with no zero-point terms. A learned potential proposed the structures, r²SCAN+rVV10 converged them, and any other method is a single point on those. This sort of step hasn't been checked against measurements. In a related check of 14 measured bonds of H, O, Cl and I atoms to metals, r²SCAN+rVV10 overbound by a mean 12% (28% in the four with a halogen), where RPBE erred by 5%. The methods' agreement is therefore also counted without them. Each member's path starts from just one arrangement. So a difference of several tenths of an eV, or as much as a barrier itself, may only reflect the side from which the ligand comes, or a missed path."}], "members": [{"member": "Ir on Ir(111)", "note": "Its own record lists a doubt. The barrier counts from before a move of 3.1 Å to the path's start, whose own saddle wasn't located. Its path ends 0.32 eV above the lowest adsorbed product found. ", "r²SCAN+rVV10": 1.11, "rev-vdW-DF2": 0.97, "RPBE": 0.98}, {"member": "Mo on Mo(110)", "note": "Another ligand's bond also changes on the way, so the path isn't that of this uptake alone. It counts from a form of the surface 0.16 eV below the prepared one. One of its adsorbed product's ligands still sits in a hollow of the terrace."}, {"member": "Pt on Pt(111)", "note": "Its own record lists a doubt. It counts from a form of the surface 0.26 eV below the prepared one. The barrier counts from before a move of 2.7 Å to the path's start, whose own saddle wasn't located. Its path ends 0.89 eV above the lowest adsorbed product found. ", "r²SCAN+rVV10": 1.02, "rev-vdW-DF2": 0.96, "RPBE": 0.98}, {"member": "Re on Re(0001)", "note": "Its own record lists a doubt. It counts from a form of the surface 0.12 eV below the prepared one. The barrier counts from before a move of 2.7 Å to the path's start, whose own saddle wasn't located. Its path ends 0.51 eV above the lowest adsorbed product found. ", "r²SCAN+rVV10": 0.81, "rev-vdW-DF2": 0.73, "RPBE": 0.79}, {"member": "Ru on Ru(0001)", "note": "Its own record lists a doubt. Its saddle is very loose, or another motion's. The barrier's saddle is that of the approach across the terrace, with the new bond's atoms still 3.0 Å apart. Its path ends 0.18 eV above the lowest adsorbed product found. The new bond forms over another saddle than the barrier's, which r²SCAN+rVV10 puts at +0.61 eV from the surface before the step.", "r²SCAN+rVV10": 0.78, "rev-vdW-DF2": 0.79, "RPBE": 1.05}, {"member": "Ru on Ru(10-10)", "note": "Its own record lists a doubt. The barrier's saddle is that of the approach across the terrace, with the new bond's atoms still 3.1 Å apart. The barrier counts from before a move of 2.3 Å to the path's start, whose own saddle wasn't located. ", "r²SCAN+rVV10": 0.47, "rev-vdW-DF2": 0.49, "RPBE": 0.42}, {"member": "W on W(110)", "note": "Its own record lists a doubt. It counts from a form of the surface 0.28 eV below the prepared one. Its path ends 0.61 eV above the lowest adsorbed product found.", "r²SCAN+rVV10": 0.7, "rev-vdW-DF2": 0.74, "RPBE": 0.88}], "agreement": {"margin": 0.03, "rev-vdW-DF2 against r²SCAN+rVV10": {"on_each_member's_sign": {"agree": 6, "disagree": 0}, "on_each_pair's_order": {"agree": 12, "disagree": 0, "too_close_to_tell": 3}, "mean_difference": -0.035, "mean_absolute_difference_as_percent_of_the_mean_size": 7.2, "mean_absolute_difference_in_changes_between_members_as_percent_of_their_mean_size": 30.3}, "RPBE against r²SCAN+rVV10": {"on_each_member's_sign": {"agree": 6, "disagree": 0}, "on_each_pair's_order": {"agree": 10, "disagree": 3, "too_close_to_tell": 2}, "mean_difference": 0.035, "mean_absolute_difference_as_percent_of_the_mean_size": 14.1, "mean_absolute_difference_in_changes_between_members_as_percent_of_their_mean_size": 64.7}}}, {"quantity": "the reaction energy of the ligand's uptake, to the lowest adsorbed product found, in eV", "methods_and_checks": [{"for": ["Ir on Ir(111)", "Mo on Mo(110)", "Pt on Pt(111)", "Re on Re(0001)", "Ru on Ru(0001)", "W on W(110)"], "about": "Plane-wave PAW DFT on slabs in the DFT code, with no zero-point terms. A learned potential proposed the structures, r²SCAN+rVV10 converged them, and any other method is a single point on those. This sort of step hasn't been checked against measurements. In a related check of 14 measured bonds of H, O, Cl and I atoms to metals, r²SCAN+rVV10 overbound by a mean 12% (28% in the four with a halogen), where RPBE erred by 5%. RPBE has no dispersion term, so can put a state that dispersion binds, as it does a large adsorbed molecule, far too high. The methods' agreement is therefore also counted without it."}, {"for": ["Ru on Ru(10-10)"], "about": "Plane-wave PAW DFT on slabs in the DFT code, with no zero-point terms. A learned potential proposed the structures, r²SCAN+rVV10 converged them, and any other method is a single point on those. This sort of step hasn't been checked against measurements. In a related check of 14 measured bonds of H, O, Cl and I atoms to metals, r²SCAN+rVV10 overbound by a mean 12% (28% in the four with a halogen), where RPBE erred by 5%. The methods' agreement is therefore also counted without them."}], "members": [{"member": "Ir on Ir(111)", "note": "Its own record lists a doubt.", "r²SCAN+rVV10": 0.33, "rev-vdW-DF2": 0.24, "RPBE": 0.16}, {"member": "Mo on Mo(110)", "note": "Its own record lists a doubt. It counts from a form of the surface 0.16 eV below the prepared one. One of its adsorbed product's ligands still sits in a hollow of the terrace.", "r²SCAN+rVV10": 0.16, "rev-vdW-DF2": 0.1, "RPBE": 0.19}, {"member": "Pt on Pt(111)", "note": "Its own record lists a doubt. It counts from a form of the surface 0.26 eV below the prepared one.", "r²SCAN+rVV10": -0.21, "rev-vdW-DF2": -0.19, "RPBE": -0.02}, {"member": "Re on Re(0001)", "note": "Its own record lists a doubt. It counts from a form of the surface 0.12 eV below the prepared one.", "r²SCAN+rVV10": -0.06, "rev-vdW-DF2": -0.09, "RPBE": -0.05}, {"member": "Ru on Ru(0001)", "note": "Its own record lists a doubt.", "r²SCAN+rVV10": 0.34, "rev-vdW-DF2": 0.35, "RPBE": 0.67}, {"member": "Ru on Ru(10-10)", "note": "Its own record lists a doubt.", "r²SCAN+rVV10": -0.45, "rev-vdW-DF2": -0.45, "RPBE": -0.5}, {"member": "W on W(110)", "note": "Its own record lists a doubt. It counts from a form of the surface 0.28 eV below the prepared one.", "r²SCAN+rVV10": -0.16, "rev-vdW-DF2": -0.18, "RPBE": -0.31}], "agreement": {"margin": 0.03, "rev-vdW-DF2 against r²SCAN+rVV10": {"on_each_member's_sign": {"agree": 7, "disagree": 0}, "on_each_pair's_order": {"agree": 19, "disagree": 0, "too_close_to_tell": 2}, "mean_difference": -0.0243, "mean_absolute_difference_as_percent_of_the_mean_size": 13.5, "mean_absolute_difference_in_changes_between_members_as_percent_of_their_mean_size": 13.3}, "RPBE against r²SCAN+rVV10": {"on_each_member's_sign": {"agree": 6, "disagree": 0, "too_close_to_tell": 1}, "on_each_pair's_order": {"agree": 17, "disagree": 1, "too_close_to_tell": 3}, "mean_difference": 0.0271, "mean_absolute_difference_as_percent_of_the_mean_size": 54.4, "mean_absolute_difference_in_changes_between_members_as_percent_of_their_mean_size": 59.9}}}, {"quantity": "the desorption energy of the lowest adsorbed product found, in eV", "methods_and_checks": [{"for": ["Ir on Ir(111)", "Mo on Mo(110)", "Pt on Pt(111)", "Re on Re(0001)", "Ru on Ru(0001)", "W on W(110)"], "about": "Plane-wave PAW DFT on slabs in the DFT code, with no zero-point terms. A learned potential proposed the structures, r²SCAN+rVV10 converged them, and any other method is a single point on those. This sort of step hasn't been checked against measurements. In a related check of 14 measured bonds of H, O, Cl and I atoms to metals, r²SCAN+rVV10 overbound by a mean 12% (28% in the four with a halogen), where RPBE erred by 5%. RPBE has no dispersion term, so can put a state that dispersion binds, as it does a large adsorbed molecule, far too high. The methods' agreement is therefore also counted without it."}, {"for": ["Ru on Ru(10-10)"], "about": "Plane-wave PAW DFT on slabs in the DFT code, with no zero-point terms. A learned potential proposed the structures, r²SCAN+rVV10 converged them, and any other method is a single point on those. This sort of step hasn't been checked against measurements. In a related check of 14 measured bonds of H, O, Cl and I atoms to metals, r²SCAN+rVV10 overbound by a mean 12% (28% in the four with a halogen), where RPBE erred by 5%. The methods' agreement is therefore also counted without them."}], "members": [{"member": "Ir on Ir(111)", "note": "Its own record lists a doubt.", "r²SCAN+rVV10": 4.4, "rev-vdW-DF2": 3.99, "RPBE": 2.93}, {"member": "Mo on Mo(110)", "note": "Its own record lists a doubt. One of its adsorbed product's ligands still sits in a hollow of the terrace.", "r²SCAN+rVV10": 6.63, "rev-vdW-DF2": 6.35, "RPBE": 4.78}, {"member": "Pt on Pt(111)", "note": "Its own record lists a doubt.", "r²SCAN+rVV10": 3.48, "rev-vdW-DF2": 2.84, "RPBE": 1.61}, {"member": "Re on Re(0001)", "note": "Its own record lists a doubt.", "r²SCAN+rVV10": 5.98, "rev-vdW-DF2": 5.81, "RPBE": 4.52}, {"member": "Ru on Ru(0001)", "note": "Its own record lists a doubt.", "r²SCAN+rVV10": 5.45, "rev-vdW-DF2": 4.97, "RPBE": 3.46}, {"member": "Ru on Ru(10-10)", "note": "Its own record lists a doubt.", "r²SCAN+rVV10": 6.94, "rev-vdW-DF2": 6.59, "RPBE": 5.17}, {"member": "W on W(110)", "note": "Its own record lists a doubt.", "r²SCAN+rVV10": 6.88, "rev-vdW-DF2": 6.39, "RPBE": 5.29}], "agreement": {"margin": 0.03, "rev-vdW-DF2 against r²SCAN+rVV10": {"on_each_member's_sign": {"agree": 7, "disagree": 0}, "on_each_pair's_order": {"agree": 21, "disagree": 0}, "mean_difference": -0.403, "mean_absolute_difference_as_percent_of_the_mean_size": 7.1, "mean_absolute_difference_in_changes_between_members_as_percent_of_their_mean_size": 11.9}, "RPBE against r²SCAN+rVV10": {"on_each_member's_sign": {"agree": 7, "disagree": 0}, "on_each_pair's_order": {"agree": 20, "disagree": 1}, "mean_difference": -1.71, "mean_absolute_difference_as_percent_of_the_mean_size": 30.2, "mean_absolute_difference_in_changes_between_members_as_percent_of_their_mean_size": 16.0}}}, {"quantity": "the reaction energy, to the product in the gas, in eV", "methods_and_checks": [{"for": ["Ir on Ir(111)", "Mo on Mo(110)", "Pt on Pt(111)", "Re on Re(0001)", "Ru on Ru(0001)", "W on W(110)"], "about": "Plane-wave PAW DFT on slabs in the DFT code, with no zero-point terms. A learned potential proposed the structures, r²SCAN+rVV10 converged them, and any other method is a single point on those. This sort of step hasn't been checked against measurements. In a related check of 14 measured bonds of H, O, Cl and I atoms to metals, r²SCAN+rVV10 overbound by a mean 12% (28% in the four with a halogen), where RPBE erred by 5%. RPBE has no dispersion term, so can put a state that dispersion binds, as it does a large adsorbed molecule, far too high. The methods' agreement is therefore also counted without it."}, {"for": ["Ru on Ru(10-10)"], "about": "Plane-wave PAW DFT on slabs in the DFT code, with no zero-point terms. A learned potential proposed the structures, r²SCAN+rVV10 converged them, and any other method is a single point on those. This sort of step hasn't been checked against measurements. In a related check of 14 measured bonds of H, O, Cl and I atoms to metals, r²SCAN+rVV10 overbound by a mean 12% (28% in the four with a halogen), where RPBE erred by 5%. The methods' agreement is therefore also counted without them."}], "members": [{"member": "Ir on Ir(111)", "note": "Its own record lists a doubt.", "r²SCAN+rVV10": 4.73, "rev-vdW-DF2": 4.23, "RPBE": 3.09}, {"member": "Mo on Mo(110)", "note": "Its own record lists a doubt. It counts from a form of the surface 0.16 eV below the prepared one. One of its adsorbed product's ligands still sits in a hollow of the terrace.", "r²SCAN+rVV10": 6.79, "rev-vdW-DF2": 6.45, "RPBE": 4.97}, {"member": "Pt on Pt(111)", "note": "Its own record lists a doubt. It counts from a form of the surface 0.26 eV below the prepared one.", "r²SCAN+rVV10": 3.27, "rev-vdW-DF2": 2.65, "RPBE": 1.59}, {"member": "Re on Re(0001)", "note": "Its own record lists a doubt. It counts from a form of the surface 0.12 eV below the prepared one.", "r²SCAN+rVV10": 5.93, "rev-vdW-DF2": 5.72, "RPBE": 4.48}, {"member": "Ru on Ru(0001)", "note": "Its own record lists a doubt.", "r²SCAN+rVV10": 5.79, "rev-vdW-DF2": 5.32, "RPBE": 4.13}, {"member": "Ru on Ru(10-10)", "note": "Its own record lists a doubt.", "r²SCAN+rVV10": 6.49, "rev-vdW-DF2": 6.14, "RPBE": 4.67}, {"member": "W on W(110)", "note": "Its own record lists a doubt. It counts from a form of the surface 0.28 eV below the prepared one.", "r²SCAN+rVV10": 6.72, "rev-vdW-DF2": 6.21, "RPBE": 4.98}], "agreement": {"margin": 0.03, "rev-vdW-DF2 against r²SCAN+rVV10": {"on_each_member's_sign": {"agree": 7, "disagree": 0}, "on_each_pair's_order": {"agree": 21, "disagree": 0}, "mean_difference": -0.429, "mean_absolute_difference_as_percent_of_the_mean_size": 7.6, "mean_absolute_difference_in_changes_between_members_as_percent_of_their_mean_size": 11.3}, "RPBE against r²SCAN+rVV10": {"on_each_member's_sign": {"agree": 7, "disagree": 0}, "on_each_pair's_order": {"agree": 20, "disagree": 0, "too_close_to_tell": 1}, "mean_difference": -1.69, "mean_absolute_difference_as_percent_of_the_mean_size": 29.7, "mean_absolute_difference_in_changes_between_members_as_percent_of_their_mean_size": 10.2}}}]}